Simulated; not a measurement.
{"defect": "Zn in place of Si", "place": "1.1 Å into the amorphous SiO₂ from interface 1, amorphous InGaZnO₄ under amorphous SiO₂", "stack": "amorphous SiO₂ on amorphous InGaZnO₄", "series": ["Zn on the Si site of amorphous SiO₂ in a stack of amorphous SiO₂ on amorphous InGaZnO₄, by its depth at interface 1, amorphous InGaZnO₄ under amorphous SiO₂"], "model": "The clean cell has 245 atoms and is 11.0 × 11.0 Å in the plane. It repeats 14 Å of amorphous InGaZnO₄ and 12 Å of amorphous SiO₂, with no vacuum. The periodic stack has 14 Å of amorphous InGaZnO₄ and 12 Å of amorphous SiO₂, with two abrupt interfaces and no hydrogen. Both glasses were melted and quenched together, with walls to keep their cations from mixing, on the learned potential NEP89, and then annealed on the learned potential PET-MAD, while a restraint kept the layers from polarising along the normal. This one was chosen from 8 that r²SCAN relaxed, by their energies, gaps, built-in fields and odd coordinations. r²SCAN aged it by keeping whichever of 644 local disturbances lowered it, and relaxed its atoms and its period at a fixed area. The disorder of so small a cell leaves a built-in field of about 0.6 V/nm in the amorphous SiO₂, in r²SCAN. It is one model of many possible local structures.", "method": "Plane-wave PAW DFT in our DFT code, with waves that fade out about a cutoff of 510 eV and end at 561, the one k-point (¼, ¼, ¼) and 0.01 eV of Gaussian smearing. The meta-GGA r²SCAN and the screened hybrid HSE06 each relaxed all the atoms, at a fixed lattice. The learned potential PET-MAD, which knows no charge, relaxed 96 starts near this site and proposed 34 forms. Rough neutral single points, and then the relaxed states' orbitals, suggested which charges could be stable with the Fermi level between about -0.4 and 4.2 eV on HSE06's scale below. No charge past ±4 was tried, nor past ±2 in a cell that differs from the clean one only by an O atom or an added H. r²SCAN relaxed the likeliest forms, and some that were built by rule, with the charge +2, +1, 0, −1 or −2. In each charge that it held, it also relaxed any new form among the lowest two that another learned potential found from those forms and 32 or more distortions. That search had two rounds, whose starts and forms are counted together, repeats included. The second had more and other distortions, and handed up to twice as many forms to r²SCAN. HSE06 relaxed the lowest of them and further starts, with the charge +2, +1, 0, −1 or −2. Each charge's lowest state was then solved again, in every functional, with a free spin and a search for lower electronic states. A charge counts only if it stays at the defect. Its periodic images are removed by this study's own solution of Komsa and Pasquarello's model, with a Gaussian charge and a fitted dipole between layers of calculated permittivity, lined up at the far atoms. As a check, HSE06 relaxed each state again in a cell of twice the area, without that search. A layer's band edges are calculated apart, in the same functional on a k-mesh, and lined up by the potential at its inner atoms. They are the bulk material's, and lack a thin layer's confinement, though a monolayer's are those of the lone sheet. A crystal's have r²SCAN's shift from spin–orbit coupling, which nothing else has, and a glass's lie in the tails of its bands. No energy has vibrations or temperature.", "known_errors": "Against 10 measured levels of dangling bonds at Si and SiC under SiO₂, HSE06 was 0.58 eV off on average (28% of the gap). That failed our check, as it did no better between like cases than predicting no change. On Si its +1/0 levels were on average 0.31 eV too low (28%), and its 0/−1 levels 0.13 eV too high (12%). On SiC those of a C adatom over a second-layer C, which may not be the measured centre, were 2.01 eV too high (62%). Against 46 measured levels of main-group defects in bulk crystals, placed in the middle of such stacks' channels, HSE06 gave a value for 43, and was 0.13 eV off on average (7% of the gap). That missed our marks, but beat predicting no change between like cases. Against 24 measured levels of transition metals placed likewise, HSE06 was 0.18 eV off on average (13% of the gap). That passed our check. Against 9 measured levels in insulators, which are less surely assigned, HSE06 gave a value for 7, and was 0.54 eV off on average (8% of the insulator's calculated gap), mostly too low. That missed our marks, but beat predicting no change between like cases. Against 36 measured valence offsets at insulators, HSE06 was 0.73 eV off on average (36% of their size), mostly too low. That missed our marks, but beat predicting no change between like cases. HSE06's isotropic hyperfine couplings were a median of 22% from 9 measured ones. That missed our marks, but beat predicting no change between like cases. This stack's HSE06 barrier for holes from amorphous InGaZnO₄ into amorphous SiO₂, as a mean over its interfaces, is 0.81 eV (51%) under one laboratory's measurement. A 4×4 k-mesh moved r²SCAN's formation energies of seven defects by up to 0.03 eV (about 1%) in a stack on Si that is 12 Å wide, and a Si vacancy's by 0.18 eV (about 5%) in one of 11 Å. The search for forms had one round unless the method says two, and it can miss a lower one, above all in a glass. After one round, a harder search put some charge over 0.1 eV lower in r²SCAN in 18 of 70 random defects, by 0.55 eV on average (19% of those formation energies) and up to 1.3. After two, a third round did so in 8 of 50 others, by 0.47 eV on average (23% of those formation energies) and up to 1.0. A state with fewer than two unpaired electrons had our DFT code's light search for lower electronic states, and its standard one lowered none of 180 such states. In 139 defects, VASP's r²SCAN levels on the same structures differed by 0.02 eV on average (0.8% of the first layer's HSE06 gap).", "notes": ["In HSE06 these atoms have left their sites in the clean stack, by up to 2.2 Å: in charge 0, Zn246, In30 and O176; in charge −1 and −2, Zn246 and In30. The energies and levels of such a charge include that rearrangement.", "In HSE06's charge 0, −1 and −2 the stack has rebonded well beyond the defect, and an atom over 5 Å away has moved by over 1 Å. Its energy and levels include that rearrangement.", "In HSE06's charge +2, +1 and 0 the stack's own anions have bonded to each other (O66–O209, O127–O202 and O176–O223), which takes two holes. A level that makes such a bond may be the stack's own, and the search reaches it beside only some defects.", "In HSE06's charge +2, +1, 0, −1 and −2 the atoms that have moved or rebonded reach nearly or right across the cell, so that form may need its own periodic images. ", "The defect may have further levels in its own layer's wider gap, since a charge whose orbital lies in the bands of amorphous InGaZnO₄ can't be kept on it here."], "conventions": "Edges, levels and orbitals count from each functional's own valence edge of amorphous InGaZnO₄, where that layer comes nearest to the defect. A formation energy has the Fermi level there, and exchanges atoms with hcp Zn and Si. A solid element has its r²SCAN structure, a dense k-mesh, and no spin unless it's Cr, Mn, Fe, Co or Ni. A hybrid's energy for a metal is a doubtful zero, as the program often warned there of an unstable state, and its search lowered Co and Ni by 0.1 to 0.3 eV an atom. Atoms keep their numbers in the clean stack. The near atoms' places count from the defect's centre, with z across the layers. Each is at its periodic image nearest that, so a bond may cross the cell's edge. An IAO charge is an atom's charge in our DFT code's intrinsic atomic orbitals. A distortion includes any shift of whole layers against each other, which so small a cell can exaggerate.", "the_site_in_the_clean_stack_in_HSE06": {"atoms": [{"atom": "Si147", "bonds_angstrom": ["O 1.616", "O 1.627", "O 1.654", "O 1.667"], "bond_angles_degrees": [105.2, 107.5, 108.9, 110.1, 110.8, 113.9], "iao_charge": 1.73}]}, "band_edges_eV": {"HSE06": {"amorphous InGaZnO₄": {"valence": 0.0, "conduction": 2.62}, "amorphous SiO₂": {"valence": -0.45, "conduction": 7.02}}, "HISS": {"amorphous InGaZnO₄": {"valence": 0.0, "conduction": 3.55}, "amorphous SiO₂": {"valence": -0.58, "conduction": 7.96}}, "TASK": {"amorphous InGaZnO₄": {"valence": 0.0, "conduction": 2.47}, "amorphous SiO₂": {"valence": -0.65, "conduction": 7.85}}, "r²SCAN": {"amorphous InGaZnO₄": {"valence": 0.0, "conduction": 1.51}, "amorphous SiO₂": {"valence": -0.47, "conduction": 5.89}}}, "lowest held charges as the Fermi level rises through the gap of amorphous InGaZnO₄": {"HSE06": ["+2", "+1", "0", "−2"], "HISS": ["+2", "+1", "0", "−1", "−2"], "TASK": ["+1", "−1", "−2"], "r²SCAN": ["0", "−1", "−2"]}, "charge_transition_levels": [{"charges": "+2/+1", "eV": {"HSE06": 0.07, "HISS": 0.37, "TASK": -0.99}, "against amorphous InGaZnO₄": {"in the gap": ["HSE06", "HISS"], "under the valence edge": ["TASK"]}, "in_HSE06": {"both_charges_can_be_the_lowest": true, "mass_weighted_distortion_angstrom_root_u": 11.8, "note": "The two charges differ in their bonds, so the distortion and any relaxation energy include that rebonding, which may have a barrier.", "from the edges of amorphous InGaZnO₄, eV": {"over_valence": 0.07, "under_conduction": 2.56}, "from the edges of amorphous SiO₂, eV": {"over_valence": 0.52, "under_conduction": 6.96}}}, {"charges": "+1/0", "eV": {"HSE06": 0.64, "HISS": 0.89, "TASK": 0.24, "r²SCAN": -0.02}, "against amorphous InGaZnO₄": {"in the gap": ["HSE06", "HISS", "TASK"], "under the valence edge": ["r²SCAN"]}, "in_HSE06": {"both_charges_can_be_the_lowest": true, "mass_weighted_distortion_angstrom_root_u": 37.6, "note": "The two charges differ in their bonds, so the distortion and any relaxation energy include that rebonding, which may have a barrier.", "from the edges of amorphous InGaZnO₄, eV": {"over_valence": 0.64, "under_conduction": 1.99}, "from the edges of amorphous SiO₂, eV": {"over_valence": 1.09, "under_conduction": 6.38}, "at the fixed atoms of charge +1": {"vertical_level_eV": 2.57, "relaxation_energy_eV": 1.93}, "at the fixed atoms of charge 0": {"vertical_level_eV": -0.1}}}, {"charges": "0/−1", "eV": {"HSE06": 1.35, "HISS": 1.73, "TASK": -0.18, "r²SCAN": 0.06}, "against amorphous InGaZnO₄": {"in the gap": ["HSE06", "HISS", "r²SCAN"], "under the valence edge": ["TASK"]}, "in_HSE06": {"both_charges_can_be_the_lowest": false, "mass_weighted_distortion_angstrom_root_u": 25.3, "note": "The two charges differ in their bonds, so the distortion and any relaxation energy include that rebonding, which may have a barrier.", "from the edges of amorphous InGaZnO₄, eV": {"over_valence": 1.35, "under_conduction": 1.27}, "from the edges of amorphous SiO₂, eV": {"over_valence": 1.8, "under_conduction": 5.67}}}, {"charges": "0/−2", "eV": {"HSE06": 1.3, "HISS": 1.77, "TASK": 0.03, "r²SCAN": 0.3}, "against amorphous InGaZnO₄": {"in the gap": ["HSE06", "HISS", "TASK", "r²SCAN"]}, "in_HSE06": {"both_charges_can_be_the_lowest": true, "mass_weighted_distortion_angstrom_root_u": 24.5, "note": "The two charges differ in their bonds, so the distortion and any relaxation energy include that rebonding, which may have a barrier.", "from the edges of amorphous InGaZnO₄, eV": {"over_valence": 1.3, "under_conduction": 1.33}, "from the edges of amorphous SiO₂, eV": {"over_valence": 1.75, "under_conduction": 5.73}}}, {"charges": "−1/−2", "eV": {"HSE06": 1.24, "HISS": 1.81, "TASK": 0.24, "r²SCAN": 0.54}, "against amorphous InGaZnO₄": {"in the gap": ["HSE06", "HISS", "TASK", "r²SCAN"]}, "in_HSE06": {"both_charges_can_be_the_lowest": false, "mass_weighted_distortion_angstrom_root_u": 6.6, "note": "The two charges differ in their bonds, so the distortion and any relaxation energy include that rebonding, which may have a barrier.", "from the edges of amorphous InGaZnO₄, eV": {"over_valence": 1.24, "under_conduction": 1.39}, "from the edges of amorphous SiO₂, eV": {"over_valence": 1.69, "under_conduction": 5.78}, "at the fixed atoms of charge −1": {"vertical_level_eV": 2.85, "relaxation_energy_eV": 1.61}}}], "U = E(q+1) + E(q−1) − 2E(q), in eV, by q": {"+1": {"HSE06": 0.57, "HISS": 0.52, "TASK": 1.23}, "0": {"HSE06": 0.72, "HISS": 0.84, "TASK": -0.42, "r²SCAN": 0.08}, "−1": {"HSE06": -0.12, "HISS": 0.08, "TASK": 0.42, "r²SCAN": 0.49}}, "charge_states": [{"charge": "+2", "formation_energy_eV": {"HSE06": 6.9, "HISS": 6.57}, "in_HSE06": {"net_spin_moment_mu_B": 0, "atoms": [{"atom": "Zn246", "bonds_angstrom": {"O135": 1.8, "O223": 1.826, "O176": 2.16}, "bond_angles_degrees": [90.3, 101.0, 157.8], "iao_charge": 1.49}, {"atom": "Ga4", "bonds_angstrom": {"O121": 1.81, "O237": 1.824, "O74": 1.867, "O234": 1.887}, "bond_angles_degrees": [89.9, 92.8, 100.8, 123.3, 123.3, 127.8], "iao_charge": 1.07, "iao_charge_in_the_clean_stack": 1.07}, {"atom": "O79", "bonds_angstrom": {"Ga9": 1.917, "In32": 2.054, "In26": 2.195}, "bond_angles_degrees": [96.3, 121.1, 142.3], "iao_charge": -0.82, "iao_charge_in_the_clean_stack": -0.79}, {"atom": "In22", "bonds_angstrom": {"O212": 2.113, "O66": 2.14, "O220": 2.195, "O65": 2.204, "O241": 2.229, "O136": 2.356}, "iao_charge": 1.31, "iao_charge_in_the_clean_stack": 1.28}, {"atom": "O209", "bonds_angstrom": {"O66": 1.479, "In36": 2.117, "Zn50": 2.156, "In24": 2.202}, "bond_angles_degrees": [77.1, 93.6, 109.1, 123.9, 127.1, 128.1], "iao_charge": -0.51, "iao_charge_in_the_clean_stack": -0.92}, {"atom": "In30", "bonds_angstrom": {"O107": 1.969, "O176": 1.994, "O123": 2.107, "O127": 2.365}, "bond_angles_degrees": [96.7, 98.3, 99.8, 104.2, 105.9, 143.3], "iao_charge": 1.27, "iao_charge_in_the_clean_stack": 1.3}, {"atom": "O202", "bonds_angstrom": {"O127": 1.541, "Si157": 1.669, "In25": 2.428}, "bond_angles_degrees": [62.7, 119.4, 125.9], "iao_charge": -0.46, "iao_charge_in_the_clean_stack": -0.91}], "new_bonds_angstrom": {"In22–O136": 2.36, "In26–O234": 2.45, "In28–O212": 2.3, "Zn52–O188": 2.29, "Zn53–O223": 2.11, "O66–O209": 1.48, "O127–O202": 1.54, "O135–Zn246": 1.8, "O176–Zn246": 2.16, "O223–Zn246": 1.83}, "broken_bonds_angstrom": {"Ga4–O79": 2.71, "In22–O209": 2.98, "In30–O202": 2.87}, "largest_move_of_a_host_atom_angstrom": {"within 5 Å": 1.48, "beyond": 0.42}, "included_correction_for_periodic_images_eV": 0.21, "near_atoms_angstrom": {"Zn246": [1.45, -0.55, -0.65], "O116": [-1.17, 0.04, 1.21], "O243": [-2.08, -0.05, -1.22], "O135": [2.4, 0.14, 0.71], "Si174": [-2.51, -0.11, 0.34], "O223": [0.61, -1.82, -1.65], "Si161": [-0.67, -0.09, 2.75], "O112": [0.86, -0.6, 2.74], "Zn53": [-1.44, -1.76, -2.16], "Si162": [2.4, -0.45, 2.21], "In36": [-1.57, 1.35, -2.69], "O207": [-1.61, -3.02, -0.65], "O66": [0.59, 2.13, -2.73], "O176": [2.89, 0.21, -2.07], "Zn41": [1.06, -1.1, -3.38], "O63": [-1.97, 2.89, -1.29], "In30": [4.41, -0.45, -0.96], "O241": [2.7, 3.64, -0.26], "O209": [-0.2, 2.36, -3.95], "O127": [3.7, -2.7, -0.84], "In22": [1.48, 3.97, -2.09], "O212": [-0.11, 4.81, -0.97], "O107": [5.24, -0.32, 0.82], "O65": [3.38, 3.1, -2.78], "O123": [-4.96, -0.65, -2.28], "O202": [4.12, -2.97, -2.3], "O136": [2.15, -4.77, -1.95], "Si157": [3.55, -4.27, -1.42], "In24": [0.82, 1.43, -5.66], "In25": [-4.57, -2.6, -2.95], "In26": [1.59, -4.38, -4.18], "O220": [1.31, 4.59, -4.19], "Zn50": [-0.54, 4.22, -4.99], "In32": [3.33, 4.17, -5.17], "O79": [3.64, -4.83, -4.82], "O234": [1.37, -4.25, -6.61], "Ga9": [5.32, -4.0, -5.25], "O237": [2.84, 4.69, -7.3], "O121": [4.6, -3.65, -7.1], "Ga4": [3.04, -4.5, -7.45], "O74": [2.78, -3.57, -9.04]}}}, {"charge": "+1", "formation_energy_eV": {"HSE06": 6.96, "HISS": 6.94, "r²SCAN": 7.78}, "in_HSE06": {"net_spin_moment_mu_B": 1, "atoms": [{"atom": "Zn246", "bonds_angstrom": {"O135": 1.791, "O223": 1.862, "O176": 2.085}, "bond_angles_degrees": [100.4, 105.1, 152.9], "iao_charge": 1.49}, {"atom": "O127", "bonds_angstrom": {"Si157": 1.646, "In30": 2.264}, "bond_angles_degrees": [108.2], "iao_charge": -0.58, "iao_charge_in_the_clean_stack": -0.91}, {"atom": "O202", "bonds_angstrom": {"Si157": 1.64, "In25": 2.248, "In30": 2.273}, "bond_angles_degrees": [89.7, 108.0, 129.7], "iao_charge": -0.77, "iao_charge_in_the_clean_stack": -0.91}, {"atom": "In22", "bonds_angstrom": {"O212": 2.112, "O66": 2.145, "O241": 2.18, "O220": 2.198, "O65": 2.234, "O136": 2.382}, "iao_charge": 1.3, "iao_charge_in_the_clean_stack": 1.28}, {"atom": "O209", "bonds_angstrom": {"O66": 1.48, "In36": 2.136, "Zn50": 2.148, "In24": 2.202}, "bond_angles_degrees": [75.7, 93.4, 110.1, 125.3, 127.2, 127.5], "iao_charge": -0.51, "iao_charge_in_the_clean_stack": -0.92}], "new_bonds_angstrom": {"In22–O136": 2.38, "In26–O234": 2.48, "In28–O212": 2.35, "Zn53–O223": 2.17, "O66–O209": 1.48, "O135–Zn246": 1.79, "O176–Zn246": 2.09, "O223–Zn246": 1.86}, "broken_bonds_angstrom": {"In22–O209": 2.99}, "largest_move_of_a_host_atom_angstrom": {"within 5 Å": 1.46, "beyond": 0.29}, "hirshfeld_spins": {"O127": 0.62, "O202": 0.3}, "hyperfine_couplings_MHz": [{"atom": "O127", "isotope": "O-17", "isotropic": -27.3, "principal_values": [-242.6, 80.1, 80.7]}, {"atom": "O202", "isotope": "O-17", "isotropic": -22.6, "principal_values": [-136.6, 34.2, 34.7]}, {"atom": "Si157", "isotope": "Si-29", "isotropic": 50.5, "principal_values": [48.2, 51.1, 52.1]}, {"atom": "O131", "isotope": "O-17", "isotropic": -8.9, "principal_values": [-19.0, -4.0, -3.9]}], "localised_orbitals": [{"eV": 1.85, "spin": "down", "filling": 0.0, "share_on_the_near_atoms": 0.63, "largest_shares": {"O127": 0.57, "O202": 0.29}}], "included_correction_for_periodic_images_eV": 0.04, "near_atoms_angstrom": {"Zn246": [1.57, -0.5, -0.65], "O116": [-1.31, 0.11, 1.29], "O135": [2.04, 0.3, 0.89], "O243": [-2.03, -0.06, -1.19], "O223": [0.67, -1.8, -1.63], "Si174": [-2.57, -0.11, 0.33], "Si161": [-0.83, -0.05, 2.82], "O112": [0.67, -0.62, 2.93], "Zn53": [-1.42, -1.75, -2.17], "Si162": [2.18, -0.39, 2.31], "In36": [-1.54, 1.35, -2.65], "O207": [-1.58, -3.03, -0.69], "O66": [0.6, 2.16, -2.7], "O176": [3.02, 0.09, -2.03], "Zn41": [1.1, -1.12, -3.34], "O63": [-1.95, 2.88, -1.24], "O127": [3.45, -2.91, -0.35], "O241": [2.67, 3.69, -0.29], "O209": [-0.17, 2.36, -3.95], "In22": [1.5, 4.01, -2.1], "In30": [4.49, -1.09, -1.21], "O212": [-0.08, 4.82, -0.96], "O65": [3.4, 3.07, -2.8], "O136": [2.23, -4.73, -2.01], "Si157": [3.63, -4.15, -1.41], "O202": [4.32, -3.02, -2.39], "In24": [0.89, 1.43, -5.64], "In25": [-4.54, -2.8, -3.03], "O220": [1.39, 4.58, -4.22], "Zn50": [-0.49, 4.2, -5.0]}}, "higher_forms_without_the_electronic_search": {"HSE06": [{"eV_higher": 1.12, "net_spin_moment_mu_B": 1, "new_bonds_angstrom": {"In26–O234": 2.47, "In28–O212": 2.28, "Zn41–O176": 2.16, "O66–Zn246": 1.81, "O135–Zn246": 1.8, "O176–Zn246": 2.21}}], "r²SCAN": [{"eV_higher": 0.15, "net_spin_moment_mu_B": 1, "new_bonds_angstrom": {"In26–O234": 2.46, "In28–O212": 2.33, "In30–O135": 2.48, "Zn41–O176": 2.09, "Zn52–O188": 2.23, "Zn53–O223": 2.06, "O66–Zn246": 1.85, "O135–Zn246": 1.85, "O223–Zn246": 2.01}}]}}, {"charge": "0", "formation_energy_eV": {"HSE06": 7.6, "HISS": 7.83, "r²SCAN": 7.76}, "in_HSE06": {"net_spin_moment_mu_B": 0, "atoms": [{"atom": "Zn246", "bonds_angstrom": {"O116": 1.847, "O66": 1.969, "O135": 2.043, "O223": 2.202}, "bond_angles_degrees": [90.4, 95.0, 101.1, 104.4, 114.2, 140.6], "iao_charge": 1.52}, {"atom": "Ga11", "bonds_angstrom": {"O61": 1.798, "O178": 1.843, "O65": 1.849, "O205": 1.861}, "bond_angles_degrees": [85.6, 99.4, 104.5, 113.2, 116.2, 129.3], "iao_charge": 1.07, "iao_charge_in_the_clean_stack": 1.05}, {"atom": "O176", "bonds_angstrom": {"O223": 1.462, "Zn41": 1.904, "In30": 2.133}, "bond_angles_degrees": [92.0, 105.5, 132.6], "iao_charge": -0.6, "iao_charge_in_the_clean_stack": -0.86}, {"atom": "In22", "bonds_angstrom": {"O66": 2.107, "O212": 2.165, "O241": 2.168, "O65": 2.175, "O209": 2.205}, "iao_charge": 1.3, "iao_charge_in_the_clean_stack": 1.28}, {"atom": "O220", "bonds_angstrom": {"In26": 2.024, "Zn50": 2.035, "In32": 2.113}, "bond_angles_degrees": [108.2, 108.4, 132.9], "iao_charge": -0.96, "iao_charge_in_the_clean_stack": -0.93}, {"atom": "In26", "bonds_angstrom": {"O220": 2.024, "O226": 2.045, "O136": 2.104, "O196": 2.107}, "bond_angles_degrees": [78.4, 98.3, 100.8, 103.5, 105.3, 148.7], "iao_charge": 1.23, "iao_charge_in_the_clean_stack": 1.23}, {"atom": "O79", "bonds_angstrom": {"Ga9": 1.876, "Ga4": 2.058, "In32": 2.068}, "bond_angles_degrees": [94.3, 103.2, 127.0], "iao_charge": -0.8, "iao_charge_in_the_clean_stack": -0.79}, {"atom": "In30", "bonds_angstrom": {"O127": 1.983, "O107": 2.003, "O135": 2.103, "O176": 2.133, "O190": 2.347}, "iao_charge": 1.33, "iao_charge_in_the_clean_stack": 1.3}], "new_bonds_angstrom": {"In28–O212": 2.3, "In30–O135": 2.1, "In30–O190": 2.35, "In37–O130": 2.3, "Zn41–O66": 2.03, "Zn41–O176": 1.9, "Zn49–O61": 2.24, "Zn49–O202": 2.09, "Zn52–O188": 2.23, "Zn53–O223": 2.2, "Zn54–O108": 2.16, "O66–Zn246": 1.97, "O116–Zn246": 1.85, "O123–Si174": 1.67, "O135–Zn246": 2.04, "O176–O223": 1.46, "O223–Zn246": 2.2}, "broken_bonds_angstrom": {"Ga11–O176": 4.19, "In22–O220": 3.06, "In26–O79": 2.78, "In30–O123": 4.23, "In30–O202": 3.26, "Zn41–O223": 2.44, "Zn41–O226": 2.86, "Zn49–O100": 3.31, "Zn49–O178": 2.7, "Zn54–O61": 3.42, "O116–Si174": 2.98}, "largest_move_of_a_host_atom_angstrom": {"within 5 Å": 2.2, "beyond": 1.06}, "included_correction_for_periodic_images_eV": 0.0, "near_atoms_angstrom": {"Zn246": [0.0, 0.0, 0.0], "O116": [-1.28, -0.2, 1.31], "O66": [0.48, 1.2, -1.49], "O135": [1.78, -0.11, 1.0], "O223": [0.49, -1.85, -1.08], "O243": [-2.0, -0.16, -1.28], "O176": [1.81, -1.55, -1.63], "Zn41": [1.09, -0.23, -2.8], "Si161": [-1.02, -0.24, 2.85], "Si162": [1.95, -0.51, 2.56], "In36": [-1.38, 1.41, -2.64], "Zn53": [-1.35, -1.94, -2.31], "O112": [0.52, -0.76, 3.22], "In30": [3.11, -1.43, 0.06], "Si174": [-3.46, -0.46, -0.7], "O207": [-1.65, -3.17, -0.74], "O63": [-2.06, 2.8, -1.14], "In22": [1.18, 3.13, -1.94], "O190": [2.93, -1.85, 2.36], "O107": [4.41, 0.04, -0.34], "O241": [2.52, 3.68, -0.32], "O209": [0.02, 2.61, -3.74], "O178": [2.08, 0.4, -4.23], "O212": [-0.13, 4.62, -1.05], "O127": [3.63, -3.34, -0.01], "O65": [3.19, 2.86, -2.73], "O196": [-0.27, -4.2, -3.03], "O136": [2.15, -4.45, -1.95], "O226": [1.99, -2.35, -4.49], "Ga11": [3.53, 1.5, -3.93], "In26": [1.61, -4.3, -3.98], "O61": [4.83, 0.26, -3.9], "Zn50": [-0.35, 4.24, -4.94], "O220": [1.57, 4.75, -4.5], "O205": [3.14, 2.23, -5.6], "In32": [3.43, 4.27, -5.39], "O79": [3.99, -4.74, -5.36], "Ga9": [-5.27, -4.05, -5.42], "Ga4": [3.26, -4.34, -7.24]}}, "higher_forms_without_the_electronic_search": {"HSE06": [{"eV_higher": 0.23, "net_spin_moment_mu_B": 0, "new_bonds_angstrom": {"In22–O136": 2.35, "In28–O212": 2.39, "Zn53–O223": 2.17, "O66–O209": 1.48, "O135–Zn246": 1.8, "O176–Zn246": 2.06, "O223–Zn246": 1.87}, "broken_bonds_angstrom": {"In22–O209": 3.0}}], "r²SCAN": [{"eV_higher": 0.11, "net_spin_moment_mu_B": 0, "new_bonds_angstrom": {"In22–O136": 2.19, "In26–O234": 2.47, "In28–O127": 2.08, "Zn53–O223": 2.16, "O66–O209": 1.52, "O135–Zn246": 1.79, "O176–Zn246": 2.03, "O223–Zn246": 1.86}, "broken_bonds_angstrom": {"In22–O209": 3.04, "In28–O136": 3.21, "In30–O127": 3.36}}, {"eV_higher": 0.41, "net_spin_moment_mu_B": 2, "new_bonds_angstrom": {"In28–O212": 2.44, "Zn41–O176": 2.16, "Zn53–O223": 2.09, "O66–Zn246": 1.89, "O135–Zn246": 1.83, "O176–Zn246": 2.16, "O223–Zn246": 2.01}}, {"eV_higher": 0.61, "net_spin_moment_mu_B": 0, "new_bonds_angstrom": {"In28–O212": 2.43, "Zn41–O176": 2.17, "Zn53–O223": 2.07, "O66–Zn246": 1.87, "O135–Zn246": 1.83, "O176–Zn246": 2.2, "O223–Zn246": 2.02}}]}}, {"charge": "−1", "formation_energy_eV": {"HSE06": 8.96, "HISS": 9.56, "r²SCAN": 7.82}, "in_HSE06": {"net_spin_moment_mu_B": 1, "atoms": [{"atom": "Zn246", "bonds_angstrom": {"O135": 1.973, "O223": 1.975, "O66": 2.049, "O243": 2.122}, "bond_angles_degrees": [84.3, 89.3, 97.9, 106.8, 107.2, 162.4], "iao_charge": 1.54}, {"atom": "O66", "bonds_angstrom": {"Zn246": 2.049, "In22": 2.28, "In36": 2.301}, "bond_angles_degrees": [95.5, 98.8, 165.1], "iao_charge": -0.56, "iao_charge_in_the_clean_stack": -0.89}, {"atom": "In30", "bonds_angstrom": {"O107": 2.037, "O127": 2.05, "O176": 2.086, "O135": 2.215, "O223": 2.317}, "iao_charge": 1.26, "iao_charge_in_the_clean_stack": 1.3}, {"atom": "O123", "bonds_angstrom": {"Ga14": 1.819, "Zn53": 2.071, "In25": 2.089}, "bond_angles_degrees": [87.2, 114.2, 114.3], "iao_charge": -0.96, "iao_charge_in_the_clean_stack": -0.85}, {"atom": "O202", "bonds_angstrom": {"Si157": 1.632, "Zn49": 2.027, "In25": 2.113}, "bond_angles_degrees": [93.6, 126.9, 137.7], "iao_charge": -1.0, "iao_charge_in_the_clean_stack": -0.91}, {"atom": "Zn49", "bonds_angstrom": {"O176": 1.943, "O203": 1.961, "O202": 2.027, "O226": 2.042}, "bond_angles_degrees": [84.1, 95.7, 102.8, 110.3, 122.3, 126.1], "iao_charge": 1.53, "iao_charge_in_the_clean_stack": 1.52}, {"atom": "O100", "bonds_angstrom": {"Ga20": 1.821, "Ga13": 1.975, "Ga2": 1.982}, "bond_angles_degrees": [94.3, 108.6, 141.0], "iao_charge": -0.81, "iao_charge_in_the_clean_stack": -0.9}, {"atom": "O178", "bonds_angstrom": {"Ga11": 1.878, "Zn41": 1.891, "In24": 2.052}, "bond_angles_degrees": [108.0, 122.7, 128.4], "iao_charge": -0.97, "iao_charge_in_the_clean_stack": -1.03}], "new_bonds_angstrom": {"In26–O234": 2.49, "In30–O135": 2.21, "In30–O223": 2.32, "Zn49–O176": 1.94, "Zn49–O202": 2.03, "Zn53–O123": 2.07, "O66–Zn246": 2.05, "O135–Zn246": 1.97, "O223–Zn246": 1.98, "O243–Zn246": 2.12}, "broken_bonds_angstrom": {"In30–O123": 4.14, "In30–O202": 3.06, "Zn49–O100": 3.52, "Zn49–O178": 3.07}, "largest_move_of_a_host_atom_angstrom": {"within 5 Å": 1.4, "beyond": 1.31}, "hirshfeld_spins": {"O66": 0.88}, "hyperfine_couplings_MHz": [{"atom": "O66", "isotope": "O-17", "isotropic": -50.2, "principal_values": [-321.5, 84.4, 86.5]}, {"atom": "In22", "isotope": "In-115", "isotropic": -68.3, "principal_values": [-72.8, -66.3, -65.8]}, {"atom": "In36", "isotope": "In-115", "isotropic": -62.7, "principal_values": [-67.1, -61.0, -60.1]}, {"atom": "O178", "isotope": "O-17", "isotropic": -9.9, "principal_values": [-30.1, 0.0, 0.2]}], "localised_orbitals": [{"eV": 2.43, "spin": "down", "filling": 0.0, "share_on_the_near_atoms": 0.88, "largest_shares": {"O66": 0.82}}], "included_correction_for_periodic_images_eV": -0.1, "near_atoms_angstrom": {"Zn246": [0.26, -0.14, -0.36], "O116": [-1.33, 0.08, 1.35], "O243": [-1.74, 0.01, -1.04], "O135": [1.89, -0.01, 0.75], "O66": [0.56, 1.55, -1.48], "O223": [1.09, -1.64, -1.34], "Si174": [-2.61, -0.13, 0.32], "Si161": [-0.89, -0.08, 2.89], "O112": [0.62, -0.63, 2.96], "Si162": [2.1, -0.45, 2.29], "In36": [-1.38, 1.49, -2.72], "O207": [-1.58, -2.87, -0.88], "Zn41": [0.98, -1.05, -3.16], "In30": [3.22, -1.16, -0.59], "Zn53": [-2.12, -1.6, -2.36], "O63": [-2.04, 2.84, -1.19], "O178": [1.66, 0.53, -3.96], "O176": [3.6, -0.35, -2.47], "In22": [1.28, 3.55, -2.31], "O127": [3.41, -3.15, -0.14], "O123": [-4.07, -0.92, -2.43], "O107": [4.84, -0.36, 0.35], "Ga11": [3.39, 1.16, -3.63], "O226": [1.88, -2.33, -4.43], "Zn49": [3.74, -1.72, -3.84], "Si157": [3.64, -4.11, -1.39], "Ga14": [-4.39, 0.29, -3.75], "In24": [0.87, 1.6, -5.52], "O202": [4.31, -3.21, -2.58], "In25": [-4.63, -2.88, -2.91], "Ga20": [1.16, -2.34, -6.2], "O203": [5.37, -2.21, -4.83], "O100": [2.5, -1.51, -7.12], "Ga2": [1.69, -0.49, -8.61], "Ga13": [4.17, -1.91, -8.09]}}, "higher_forms_without_the_electronic_search": {"r²SCAN": [{"eV_higher": 0.69, "net_spin_moment_mu_B": 1, "new_bonds_angstrom": {"In28–O212": 2.44, "Zn41–O176": 2.1, "Zn52–O188": 2.29, "Zn53–O223": 2.07, "O66–Zn246": 1.85, "O135–Zn246": 1.84, "O176–Zn246": 2.29, "O223–Zn246": 2.05}}]}}, {"charge": "−2", "formation_energy_eV": {"HSE06": 10.19, "HISS": 11.37, "r²SCAN": 8.36}, "in_HSE06": {"net_spin_moment_mu_B": 0, "atoms": [{"atom": "Zn246", "bonds_angstrom": {"O66": 1.889, "O135": 1.976, "O223": 2.04, "O243": 2.232}, "bond_angles_degrees": [85.5, 87.4, 101.3, 106.8, 108.7, 160.6], "iao_charge": 1.53}, {"atom": "In30", "bonds_angstrom": {"O107": 2.04, "O127": 2.059, "O176": 2.094, "O135": 2.213, "O223": 2.282}, "iao_charge": 1.25, "iao_charge_in_the_clean_stack": 1.3}, {"atom": "O123", "bonds_angstrom": {"Ga14": 1.817, "In25": 2.063, "Zn53": 2.127}, "bond_angles_degrees": [86.2, 113.7, 113.7], "iao_charge": -0.95, "iao_charge_in_the_clean_stack": -0.85}, {"atom": "O202", "bonds_angstrom": {"Si157": 1.637, "Zn49": 2.033, "In25": 2.111}, "bond_angles_degrees": [93.7, 127.7, 136.6], "iao_charge": -1.0, "iao_charge_in_the_clean_stack": -0.91}, {"atom": "Zn49", "bonds_angstrom": {"O176": 1.954, "O203": 1.987, "O226": 2.004, "O202": 2.033}, "bond_angles_degrees": [82.6, 94.7, 102.6, 112.3, 123.3, 123.6], "iao_charge": 1.53, "iao_charge_in_the_clean_stack": 1.52}, {"atom": "O100", "bonds_angstrom": {"Ga20": 1.826, "Ga13": 1.961, "Ga2": 1.98}, "bond_angles_degrees": [94.4, 111.1, 140.0], "iao_charge": -0.81, "iao_charge_in_the_clean_stack": -0.9}, {"atom": "O178", "bonds_angstrom": {"Zn41": 1.88, "Ga11": 1.884, "In24": 2.045}, "bond_angles_degrees": [107.4, 117.1, 127.4], "iao_charge": -0.98, "iao_charge_in_the_clean_stack": -1.03}], "new_bonds_angstrom": {"In30–O135": 2.21, "In30–O223": 2.28, "In37–O130": 2.33, "Zn49–O176": 1.95, "Zn49–O202": 2.03, "Zn52–O188": 2.28, "Zn53–O123": 2.13, "O66–Zn246": 1.89, "O135–Zn246": 1.98, "O223–Zn246": 2.04, "O243–Zn246": 2.23}, "broken_bonds_angstrom": {"In30–O123": 4.16, "In30–O202": 3.04, "Zn49–O100": 3.49, "Zn49–O178": 2.8}, "largest_move_of_a_host_atom_angstrom": {"within 5 Å": 1.41, "beyond": 1.29}, "included_correction_for_periodic_images_eV": -0.06, "near_atoms_angstrom": {"Zn246": [0.34, 0.08, -0.38], "O116": [-1.35, 0.08, 1.35], "O243": [-1.8, 0.01, -1.04], "O135": [1.93, 0.03, 0.79], "O66": [0.51, 1.52, -1.59], "O223": [1.09, -1.58, -1.31], "Si174": [-2.62, -0.13, 0.33], "Si161": [-0.9, -0.08, 2.88], "O112": [0.62, -0.62, 2.97], "Si162": [2.11, -0.43, 2.32], "In36": [-1.31, 1.51, -2.66], "Zn41": [1.0, -0.91, -3.1], "O207": [-1.62, -2.87, -0.87], "In30": [3.21, -1.13, -0.59], "Zn53": [-2.09, -1.55, -2.34], "O63": [-2.12, 2.88, -1.21], "O176": [3.58, -0.33, -2.49], "O127": [3.46, -3.12, -0.11], "O178": [1.81, 0.31, -4.28], "O123": [-4.08, -0.8, -2.43], "O107": [4.84, -0.33, 0.35], "Ga11": [3.4, 1.15, -3.69], "O226": [1.87, -2.39, -4.39], "Zn49": [3.68, -1.73, -3.85], "Si157": [3.64, -4.07, -1.37], "Ga14": [-4.35, 0.37, -3.8], "In24": [0.88, 1.6, -5.57], "O202": [4.31, -3.17, -2.56], "In25": [-4.65, -2.73, -2.86], "Ga20": [1.17, -2.35, -6.14], "O203": [5.35, -2.21, -4.8], "O100": [2.47, -1.51, -7.12], "Ga2": [1.69, -0.49, -8.62], "Ga13": [4.13, -1.93, -8.07]}}, "higher_forms_without_the_electronic_search": {"r²SCAN": [{"eV_higher": 0.22, "net_spin_moment_mu_B": 0, "new_bonds_angstrom": {"In26–O234": 2.49, "In28–O212": 2.48, "In30–O135": 2.21, "Zn41–O176": 2.26, "Zn49–O176": 1.99, "Zn49–O202": 2.02, "Zn52–O188": 2.12, "Zn53–O223": 2.14, "O66–Zn246": 1.88, "O135–Zn246": 1.95, "O223–Zn246": 1.97}, "broken_bonds_angstrom": {"Ga20–O242": 2.94, "In30–O123": 3.21, "In30–O202": 2.94, "Zn49–O100": 3.51, "Zn49–O178": 2.88}}, {"eV_higher": 0.59, "net_spin_moment_mu_B": 0, "new_bonds_angstrom": {"In28–O212": 2.5, "In30–O135": 2.14, "In30–O223": 2.32, "Zn41–O176": 2.22, "Zn49–O176": 1.97, "Zn49–O202": 2.02, "Zn52–O188": 2.18, "O66–Zn246": 1.96, "O116–Zn246": 1.86, "O123–Si174": 1.69, "O135–Zn246": 2.05, "O223–Zn246": 2.12}, "broken_bonds_angstrom": {"Ga20–O242": 2.96, "In22–O220": 3.13, "In30–O123": 3.94, "In30–O202": 3.12, "Zn41–O226": 2.36, "Zn49–O100": 3.51, "Zn49–O178": 2.85, "O116–Si174": 3.04}}, {"eV_higher": 0.81, "net_spin_moment_mu_B": 0, "new_bonds_angstrom": {"Zn53–O223": 2.13, "O66–Zn246": 1.9, "O135–Zn246": 1.84, "O176–Zn246": 2.1, "O223–Zn246": 2.03}, "broken_bonds_angstrom": {"In22–O209": 2.72, "Zn50–O114": 2.52}}]}}], "to_add_to_HSE06's_formation_energies_eV": {"with Si from amorphous SiO₂ that is in equilibrium with the element O": -8.58}, "charges_tried_and_not_held": {"r²SCAN": {"+2": "a hole lay in the stack's own filled states, wholly or in part"}}, "agreement_of_the_functionals": {"formation_energies_of_one_sign": "5 of 5"}, "run_times": ["r²SCAN relaxation in our DFT code, 34 runs (245 atoms): 102 to 1,547 s each on 16 vCPUs (AMD EPYC, AMD EPYC 9755, Intel Xeon, Intel Xeon 6975P-C, Intel Xeon Platinum 8488C).", "search of the defect's forms with the learned potential PET-MAD, 2 runs (245 atoms): 393 to 591 s each on 16 vCPUs (AMD EPYC).", "r²SCAN single point with a search for lower states in our DFT code, 6 runs (245 atoms): 126 to 496 s each on 16 vCPUs (AMD EPYC, Intel Xeon).", "r²SCAN rough single points on the proposed forms in our DFT code, 7 runs (245 atoms): 55 to 527 s each on 16 vCPUs (AMD EPYC, AMD EPYC 9755, Intel Xeon).", "relaxations with a learned potential, and not DFT, 8 runs (245 atoms): 8 to 17 s each on one shared H100.", "HSE06 relaxation in our DFT code (245 atoms): 22 s on one H200.", "HSE06 single point with a search for lower states in our DFT code (245 atoms): 39 s on one H200.", "HSE06 relaxation in our DFT code, 6 runs (245 atoms): 686 to 2,617 s each on 32 vCPUs (AMD EPYC, Intel Xeon).", "HSE06 relaxation in our DFT code, 4 runs (245 atoms): 689 to 1,474 s each on 16 vCPUs (AMD EPYC, AMD EPYC 9755, Intel Xeon, Intel Xeon 6975P-C).", "HSE06 single point with a search for lower states in our DFT code, 8 runs (245 atoms): 692 to 3,164 s each on 32 vCPUs (AMD EPYC, Intel Xeon).", "HISS single point with a search for lower states in our DFT code, 5 runs (245 atoms): 805 to 1,293 s each on 32 vCPUs (AMD EPYC, Intel Xeon).", "HISS single point with a search for lower states in our DFT code (245 atoms): 61 s on one H200.", "TASK single point with a search for lower states in our DFT code, 6 runs (245 atoms): 119 to 740 s each on 16 vCPUs (AMD EPYC, Intel Xeon).", "HSE06 relaxation in our DFT code, 6 runs (490 atoms): 27 to 167 s each on one H100."]}